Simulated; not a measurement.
{"formula": "Cs3Mg2Br5Cl2", "space_group": "I4/mmm", "property": "band gap", "method": {"name": "HSE06, without phonons or spin–orbit coupling, but for the values that name the coupling", "program": "dft"}, "notes": ["Coordinates of k are in the reciprocal axes of the conventional cell."], "values": {"band_gap_eV": 4.63, "gap_type": "indirect", "valence_top_at": "zone-boundary point k = (0.5, 0.5, 0.5)", "conduction_bottom_at": "Γ", "least_direct_gap_eV": 4.89, "least_direct_gap_at": "Γ", "band_gap_with_spin_orbit_eV": 4.54}, "structure": {"cell": {"a": 5.335, "c": 27.449}, "sites": [["Cs", "2a", 0, 0, 0], ["Cs", "4e", 0, 0, 0.1858], ["Mg", "4e", 0, 0, 0.4001], ["Br", "2b", 0, 0, 0.5], ["Br", "8g", 0, 0.5, 0.0959], ["Cl", "4e", 0, 0, 0.3109]], "relaxed_in": "r²SCAN+rVV10", "starting_structure": "a calculated one from the Alexandria database"}, "ground_state": {"method": "r²SCAN+rVV10", "program": "dft", "energy_above_hull_meV_per_atom": 39, "band_gap_eV": 4.19, "magnetic_order": "none"}, "notes_on_the_results": {"notes": ["The gap with spin–orbit coupling is HSE06's, less the 0.09 eV that the coupling takes from the gap in r²SCAN on this structure."], "on_the_method": {"known_error": "In our tests on ten ionic halides to which it gave 4 to 6 eV, HSE06 was 1.1 to 2.6 eV narrower than the measured band gap."}}, "run_times": {"this_property": ["HSE06 single point with band energies (12 atoms, 25 k-points, bands at 4 k-points): 18 s on 16 vCPUs (AMD EPYC).", "r²SCAN single point, 2 runs (12 atoms): 10 s (25 k-points) and 14 s (100 k-points) on 4 vCPUs (Intel Xeon).", "r²SCAN single point with band energies, 2 runs (12 atoms, 25 k-points): 9 s (bands at 10 k-points) and 26 s (bands at 29 k-points) on 4 vCPUs (Intel Xeon).", "r²SCAN+SOC single point with band energies (12 atoms, 25 k-points, with a search for the band edges over many further k-points): 13 s on 16 vCPUs (Intel Xeon).", "Together these used 12 vCPU-minutes.", "Of these, the runs added for a study of the band edges with spin–orbit coupling (methods run: r²SCAN, r²SCAN+SOC) used 7.4 vCPU-minutes.", "A calculation may also rest on runs that weren't added for it."]}}